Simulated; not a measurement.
{"material": "amorphous Bi₂₅Ga₁₅Te₆₀ oxide", "family": "optical oxide films and glasses", "design": {"base": "Te", "second": "Ga", "second_percent": 15, "third": "Bi", "third_percent": 25, "fourth": null, "fourth_percent": 0}, "nominal_atomic_percent": {"Bi": 8.93, "Ga": 5.36, "O": 64.29, "Te": 21.43}, "method": "One cell of this glass, which learned potentials quenched from the melt and DFT then relaxed. One cell's values scatter about the glass's. Springs kept the hot anions from pairing. So fast a quench leaves more disorder than a real glass has, and the composition may really crystallise or unmix. VASP then calculated the cells in r²SCAN+rVV10 at one k-point, without spin. A cell counts as relaxed if no force is over 0.15 eV/Å. A learned potential proposes how the ions follow a strain or a field, and directions in which it slides are pinned. That can leave one cell's modulus a fifth too high. The moduli are Voigt's averages, an upper bound. Neighbours are counted within 1.32 times the cation's usual distance to its three nearest anions, and their means are over the cations. The mean bond length averages each kind of bond's median. The formation energy is from the elements' crystals and molecules, whose runs had their own cutoff and k-meshes, with no correction. The electrons' responses are plain r²SCAN's. The spectrum is of independent electrons on a finer mesh, with the empty bands raised by HSE06's shift. Tauc's line is fitted where α is 30,000 to 200,000 per cm, and no gap is given where it ends well below the cells' lowest transitions. The index is at 633 nm, from ε∞ in a finite field, with that spectrum's dispersion.", "check_against_measurements": {"summary": "Against measurements on dense films and bulk glasses of oxides and oxynitrides, this method's mean error, and its root-mean-square error in a change, were: density 1% low and 5% (45 cases); Young's modulus 18% low and 21% (29 cases); index 1% high and 3% (34 cases); dielectric constant κ 3% low and 37% (76 cases); Tauc gap 13% low and 23% (31 cases, and 1 with no value). Over amorphous materials of all sorts, they were 1% high and 2% for 50 bond lengths, and 1% high and 13% for 53 coordination numbers. No formation energy or thermal conductivity was compared.", "properties": {"density": {"bar": "met", "least_change_taken_as_resolved": "12%"}, "Young's modulus": {"bar": "missed, with an error in a change of 21% (23% among films), against a bar of 11% and 64% for predicting no change", "least_change_taken_as_resolved": "26%"}, "refractive index": {"bar": "missed, with an error in a change of 4.1% among films, against a bar of 3.5% and 19% for predicting no change", "least_change_taken_as_resolved": "7%"}, "dielectric constant κ": {"bar": "missed, with an error in a change of 37% (45% among films), against a bar of 15% and 90% for predicting no change", "least_change_taken_as_resolved": "57%"}, "Tauc gap": {"bar": "missed, with an error in a change of 23%, against a bar of 9% and 39% for predicting no change", "least_change_taken_as_resolved": "26%"}, "mean bond length": {"bar": "missed, with an error in a change of 2.7% among films, against a bar of 2% and 22% for predicting no change", "least_change_taken_as_resolved": "4%"}, "mean coordination number": {"bar": "missed, with an error in a change of 13% (15% among films), against a bar of 10% and 69% for predicting no change", "least_change_taken_as_resolved": "17%"}}}, "atoms_in_the_cell": {"Bi": 9, "Ga": 5, "O": 63, "Te": 21}, "density_g_per_cm3": 6.453, "youngs_modulus_gpa": 53.145, "mean_coordination": 4.543, "mean_bond_length_angstrom": 2.074, "formation_energy_ev_per_atom": -1.29, "bulk_modulus_gpa": 35.755, "shear_modulus_gpa": 21.219, "failures": [], "structure_from_the_learned_potential": {"cubic_cell_side_angstrom": 11.47, "positions_angstrom": {"Bi": [[9.703, 9.625, 2.709], [4.752, 11.103, 0.211], [0.031, 7.556, 6.603], [10.108, 5.35, 3.682], [4.614, 1.939, 4.282], [5.714, 11.125, 6.89], [1.281, 10.771, 0.853], [7.673, 2.031, 1.525], [9.012, 6.501, 0.359]], "Ga": [[7.035, 11.144, 3.644], [7.927, 4.05, 9.592], [3.832, 10.385, 3.534], [3.655, 2.074, 7.848], [10.189, 9.678, 10.548]], "O": [[3.694, 8.59, 3.855], [0.527, 10.432, 3.584], [6.974, 4.078, 1.561], [10.278, 6.998, 4.923], [2.949, 8.06, 10.183], [10.324, 3.966, 5.356], [0.451, 2.356, 1.016], [9.458, 2.897, 2.601], [0.838, 7.129, 8.809], [2.822, 3.5, 5.141], [0.934, 4.934, 6.974], [1.005, 4.973, 4.326], [8.363, 8.488, 1.372], [0.699, 2.518, 3.665], [2.777, 6.6, 5.418], [9.427, 7.943, 7.803], [8.328, 9.911, 10.057], [0.148, 4.336, 9.665], [3.98, 5.822, 0.057], [1.784, 8.768, 1.478], [9.938, 0.779, 7.172], [7.689, 0.175, 5.566], [10.608, 9.644, 6.1], [3.935, 3.998, 7.832], [1.855, 2.656, 8.202], [3.451, 11.055, 1.874], [10.154, 1.106, 4.642], [8.62, 11.426, 2.658], [5.66, 7.124, 4.884], [4.674, 6.616, 7.457], [6.81, 6.975, 0.217], [10.751, 10.296, 8.826], [3.112, 0.244, 7.622], [6.248, 4.726, 8.951], [6.836, 8.908, 6.708], [5.324, 11.019, 4.458], [2.712, 3.012, 11.029], [1.727, 9.174, 5.937], [4.615, 1.727, 9.445], [2.169, 6.278, 2.387], [6.95, 2.679, 10.448], [8.555, 5.885, 9.685], [6.626, 1.533, 3.314], [4.908, 8.629, 0.406], [4.72, 9.961, 8.925], [10.498, 10.328, 0.814], [2.76, 11.148, 10.543], [7.479, 6.169, 7.084], [11.042, 7.189, 2.123], [2.848, 3.646, 2.328], [5.156, 1.799, 0.725], [7.311, 0.474, 8.286], [6.256, 10.271, 1.831], [9.367, 3.703, 10.993], [9.263, 0.954, 10.428], [7.798, 5.883, 3.548], [9.155, 3.198, 8.443], [2.788, 11.447, 4.657], [5.746, 3.945, 4.262], [10.246, 7.8, 10.71], [7.504, 9.238, 3.979], [0.769, 9.395, 10.579], [4.994, 1.775, 6.423]], "Te": [[6.422, 8.321, 1.707], [2.923, 5.031, 3.845], [2.861, 10.237, 8.841], [10.816, 1.588, 2.757], [7.478, 7.816, 5.3], [1.096, 10.876, 5.347], [10.436, 2.698, 9.789], [1.809, 4.514, 8.629], [7.81, 7.301, 8.556], [7.573, 0.218, 10.129], [5.011, 3.053, 10.743], [1.172, 7.792, 2.967], [4.027, 7.957, 5.708], [1.646, 3.844, 0.825], [6.179, 5.146, 2.889], [0.72, 3.384, 5.573], [8.852, 1.687, 5.886], [4.667, 7.181, 10.532], [5.51, 4.943, 7.198], [9.453, 10.287, 7.482], [1.021, 7.502, 10.616]]}}, "structure_relaxed_by_dft": {"cubic_cell_side_angstrom": 11.504, "positions_angstrom": {"Bi": [[9.724, 9.666, 2.709], [4.773, 11.109, 0.227], [0.032, 7.617, 6.632], [10.117, 5.355, 3.71], [4.634, 1.941, 4.317], [5.729, 11.152, 6.925], [1.29, 10.787, 0.872], [7.686, 2.043, 1.551], [9.043, 6.534, 0.361]], "Ga": [[7.052, 11.165, 3.668], [7.963, 4.079, 9.621], [3.848, 10.398, 3.56], [3.702, 2.097, 7.888], [10.217, 9.74, 10.571]], "O": [[3.724, 8.596, 3.872], [0.536, 10.468, 3.556], [6.944, 4.09, 1.606], [10.33, 7.026, 4.938], [2.937, 8.116, 10.206], [10.363, 3.933, 5.377], [0.493, 2.358, 1.048], [9.508, 2.918, 2.578], [0.828, 7.194, 8.824], [2.837, 3.488, 5.138], [0.958, 4.943, 6.976], [1.013, 4.943, 4.335], [8.381, 8.503, 1.383], [0.674, 2.468, 3.719], [2.815, 6.596, 5.403], [9.44, 8.003, 7.852], [8.345, 9.961, 10.094], [0.167, 4.335, 9.643], [3.93, 5.869, 0.029], [1.749, 8.752, 1.467], [9.945, 0.781, 7.142], [7.697, 0.166, 5.595], [10.609, 9.682, 6.125], [3.989, 4.02, 7.85], [1.897, 2.68, 8.216], [3.451, 11.06, 1.894], [10.091, 1.081, 4.588], [8.596, 11.449, 2.613], [5.708, 7.158, 4.894], [4.707, 6.61, 7.428], [6.849, 7.008, 0.209], [10.77, 10.364, 8.84], [3.187, 0.251, 7.675], [6.277, 4.753, 8.98], [6.864, 8.941, 6.719], [5.336, 11.053, 4.476], [2.743, 3.012, 11.086], [1.697, 9.209, 5.908], [4.66, 1.767, 9.499], [2.132, 6.256, 2.411], [6.979, 2.719, 10.506], [8.591, 5.93, 9.707], [6.667, 1.544, 3.374], [4.917, 8.631, 0.412], [4.744, 10.017, 9.013], [10.526, 10.385, 0.808], [2.763, 11.197, 10.579], [7.515, 6.214, 7.126], [11.048, 7.184, 2.138], [2.832, 3.64, 2.339], [5.202, 1.786, 0.731], [7.304, 0.467, 8.323], [6.257, 10.262, 1.844], [9.43, 3.726, 11.013], [9.266, 0.971, 10.415], [7.834, 5.843, 3.59], [9.204, 3.218, 8.472], [2.791, 11.47, 4.676], [5.745, 3.961, 4.288], [10.287, 7.849, 10.74], [7.552, 9.268, 4.004], [0.767, 9.44, 10.602], [5.033, 1.78, 6.453]], "Te": [[6.444, 8.321, 1.69], [2.92, 5.015, 3.861], [2.892, 10.295, 8.891], [10.845, 1.601, 2.748], [7.516, 7.858, 5.322], [1.087, 10.91, 5.32], [10.471, 2.716, 9.807], [1.821, 4.529, 8.63], [7.834, 7.342, 8.592], [7.587, 0.22, 10.158], [5.047, 3.061, 10.813], [1.152, 7.775, 2.956], [4.06, 7.943, 5.707], [1.668, 3.851, 0.827], [6.191, 5.171, 2.938], [0.72, 3.387, 5.594], [8.854, 1.677, 5.868], [4.626, 7.222, 10.547], [5.561, 4.943, 7.226], [9.474, 10.337, 7.503], [0.992, 7.549, 10.629]]}}, "run_times": ["melt and quench on the learned potential PET-MAD-S 1.6 (with VASP's single points, to correct its pressure), 6 runs (98 atoms): 8,808 to 10,989 s each on 4 vCPUs (AMD EPYC).", "r²SCAN+rVV10 relaxation in VASP, 6 runs (98 atoms): 738 to 2,757 s each on 16 vCPUs (AMD EPYC, Intel Xeon).", "r²SCAN response to a field in VASP, 3 runs (98 atoms): 829 to 2,196 s each on 16 vCPUs (Intel Xeon).", "r²SCAN response to a field in VASP (again, by damped steps, as the Born charges had missed their sum rule), 2 runs (98 atoms): 1,150 to 5,029 s each on 16 vCPUs (AMD EPYC, Intel Xeon).", "r²SCAN+rVV10 force constants in VASP, 2 runs (98 atoms): 937 to 2,108 s each on 16 vCPUs (AMD EPYC, Intel Xeon).", "r²SCAN+rVV10 elastic constants in VASP, 6 runs (98 atoms): 1,737 to 4,041 s each on 16 vCPUs (AMD EPYC, Intel Xeon).", "HSE06 levels in VASP, 4 runs (98 atoms): 199 to 365 s each on 16 vCPUs (AMD EPYC, Intel Xeon).", "r²SCAN optical spectrum in VASP, 4 runs (98 atoms): 832 to 1,797 s each on 16 vCPUs (AMD EPYC, Intel Xeon).", "r²SCAN response to a field in VASP, with no result: 18,923 s on 16 vCPUs (AMD EPYC).", "r²SCAN response to a field in VASP (again, by damped steps, as the Born charges had missed their sum rule), with no result: 3,519 s on 16 vCPUs (AMD EPYC)."]}